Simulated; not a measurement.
{"formula": "Sn3Se2S2", "space_group": "C2/m", "property": "Seebeck coefficient against doping and temperature", "of": {"carriers": "electrons"}, "method": {"name": "Boltzmann equation at a constant relaxation time, on HSE06's bands with spin–orbit coupling, as our own script fitted them to its levels and r²SCAN's", "program": "The DFT code and BoltzTraP2 26.3.1", "known_error": "In our tests on 16 doped crystals with gaps under 1 eV in r²SCAN, it missed 66 measured coefficients by 20 μV/K in the median, and nine in ten by under 70. Our checks add no k-points between the lines that a note describes, so a value can occasionally be off by several times what they show, above all where many bands cross near an edge, as in a supercell."}, "notes": ["Each mass is that of one parabolic band with as many electrons and the same conductivity or Seebeck coefficient. Those are of the electrons alone, and count the undoped crystal's own among them.", "The values without an axis are for grains of all orientations side by side. In so low a symmetry the axes are the conductivity's principal ones, which are found anew at each doping and temperature.", "While one sign of carrier conducts, the coefficient depends on how the relaxation time changes with energy, and not on its length. The second set of values has scattering in proportion to the density of states, which in doped crystals missed measurements by more, nearly always falling short, and sometimes had the wrong sign.", "Doping only moves the Fermi level in the static crystal's bands, which is crude at 10²¹ per cm³. Phonon drag and polarons are left out, and whether the crystal can be so doped or so heated isn't calculated."], "caution": "Some of these results are doubtful; see the notes after them.", "structure": {"cell": {"a": 12.36, "b": 3.861, "c": 9.126, "beta": 116.39}, "sites": [["Sn", "2a", 0, 0, 0], ["Sn", "4i", 0.206, 0, 0.7266], ["Se", "4i", 0.1508, 0, 0.3156], ["S", "4i", 0.3713, 0, 0.0372]], "relaxed_in": "r²SCAN+rVV10", "starting_structure": "a calculated one from the Alexandria database"}, "values": {"net_doping_per_cm3": [1e+18, 1e+19, 1e+20, 1e+21], "seebeck_coefficient_microvolt_per_K": {"300 K": [-420, -226, -69, -40], "600 K": [-502, -305, -126, -69], "900 K": [-520, -361, -179, -91]}, "seebeck_coefficient_with_scattering_by_density_of_states_microvolt_per_K": {"300 K": [-386, -195, -49, 19], "600 K": [-464, -268, -90, 38], "900 K": [-493, -310, -121, 26]}, "seebeck_coefficient_by_axis_microvolt_per_K": {"best conducting": {"300 K": [-419, -226, -68, -26], "600 K": [-500, -304, -124, -46], "900 K": [-529, -355, -170, -66]}, "second": {"300 K": [-417, -223, -66, -48], "600 K": [-498, -301, -124, -80], "900 K": [-529, -360, -181, -102]}, "third": {"300 K": [-446, -251, -85, -60], "600 K": [-534, -337, -154, -102], "900 K": [-436, -406, -225, -128]}}, "conductivity_over_relaxation_time_1e18_per_ohm_m_s": {"300 K": [0.074, 0.74, 7.2, 50], "600 K": [0.072, 0.72, 7.0, 48], "900 K": [0.075, 0.68, 6.5, 45]}, "conductivity_over_relaxation_time_by_axis_1e18_per_ohm_m_s": {"best conducting": {"300 K": [0.12, 1.2, 12, 65], "600 K": [0.12, 1.2, 11, 61], "900 K": [0.12, 1.1, 10, 56]}, "second": {"300 K": [0.089, 0.88, 8.3, 62], "600 K": [0.085, 0.84, 8.0, 59], "900 K": [0.086, 0.79, 7.5, 56]}, "third": {"300 K": [0.012, 0.13, 1.7, 23], "600 K": [0.015, 0.15, 1.8, 22], "900 K": [0.021, 0.17, 1.9, 22]}}, "undoped_seebeck_coefficient_microvolt_per_K": {"600 K": -389, "900 K": -292}, "undoped_seebeck_coefficient_with_scattering_by_density_of_states_microvolt_per_K": {"600 K": -715, "900 K": -501}, "undoped_seebeck_coefficient_by_axis_microvolt_per_K": {"best conducting": {"600 K": -652, "900 K": -432}, "second": {"600 K": -479, "900 K": -376}, "third": {"600 K": 450, "900 K": 237}}, "undoped_conductivity_over_relaxation_time_1e18_per_ohm_m_s": {"600 K": 0.00072, "900 K": 0.025}, "undoped_conductivity_over_relaxation_time_by_axis_1e18_per_ohm_m_s": {"best conducting": {"600 K": 0.00097, "900 K": 0.035}, "second": {"600 K": 0.00079, "900 K": 0.027}, "third": {"600 K": 0.00039, "900 K": 0.014}}, "undoped_carriers_of_each_sign_per_cm3": {"600 K": 7200000000000000.0, "900 K": 2.7e+17}, "fermi_level_above_the_conduction_band_bottom_eV": {"300 K": [-0.06, 0.0, 0.13, 0.49], "600 K": [-0.18, -0.05, 0.12, 0.47], "900 K": [-0.31, -0.13, 0.09, 0.44]}, "conductivity_mass_in_electron_masses": {"300 K": [0.38, 0.38, 0.39, 0.57], "600 K": [0.39, 0.39, 0.41, 0.59], "900 K": [0.41, 0.41, 0.43, 0.63]}, "seebeck_mass_in_electron_masses": {"300 K": [0.56, 0.56, 0.51, 1.3], "600 K": [0.53, 0.53, 0.52, 1.2], "900 K": [0.55, 0.55, 0.57, 1.1]}, "highest_power_factor_over_relaxation_time_1e10_W_per_m_K2_s": {"300 K": 7.9, "600 K": 23, "900 K": 37}, "doping_at_that_power_factor_per_cm3": {"300 K": 1e+21, "600 K": 1e+21, "900 K": 1e+21}, "seebeck_coefficient_at_that_power_factor_microvolt_per_K": {"300 K": -40, "600 K": -69, "900 K": -91}, "with_a_coefficient_of_at_least_100_microvolt_per_K": {"highest_power_factor_over_relaxation_time_1e10_W_per_m_K2_s": {"300 K": 4.4, "600 K": 11, "900 K": 34}, "doping_at_that_power_factor_per_cm3": {"300 K": 3e+19, "600 K": 8e+19, "900 K": 7e+20}, "seebeck_coefficient_at_that_power_factor_microvolt_per_K": {"300 K": -143, "600 K": -142, "900 K": -101}}, "gap_of_these_bands_eV": 0.94}, "ground_state": {"method": "r²SCAN+rVV10", "program": "dft", "energy_above_hull_meV_per_atom": 44, "magnetic_order": "none"}, "notes_on_the_results": {"notes": ["The bands are r²SCAN's, corrected by a fit to HSE06's own levels at 53 k-points. Near the edges the fit misses a point that is left out of it by about 2 meV, on average.", "The bands have a gap of 0.94 eV, against a gap of 0.61 eV in r²SCAN with spin–orbit coupling. HSE06 was made self-consistent on a thin k-mesh, which can widen a narrow gap by about 0.05 eV.", "Within 0.3 eV of their bottom, the conduction bands have minima at Γ (one valley).", "The sums count the calculated bands' states within 1.2 eV of the band edges, with BoltzTraP2's limit on the Fermi function's argument (fd._FD_XMAX) set to 60. For the second set, our script finds the mean squared velocity at each energy in bins of 0.005 meV, on up to eight randomly shifted k-meshes.", "BoltzTraP2 interpolated the bands from 1,487 k-points that symmetry leaves distinct, and misses further points near the edges by about 1 meV. The crystal's lattice planes lie up to 8.2 Å apart, so each k-point near a band edge was put on a line of 16 across the zone, at right angles to those planes. As a check, the sums were repeated with lines of half as many, and with a Fourier series that is smoother from one line to the next, each time with other random shifts. That changes the given tables of Seebeck coefficients and conductivities by 1% or less, with a coefficient's size taken as at least 86 μV/K and at most 500.", "The undoped crystal's own electrons and holes change the coefficient by 10 μV/K or more up to 10¹⁸ per cm³ at 900 K, and the second set's often at heavier doping and lower temperature too. Those values hang on the gap, and on giving electrons and holes the same relaxation time.", "The undoped values hang on the gap, and the coefficient above all on the assumption that electrons and holes have the same relaxation time. At 600 K they hold only for a perfect crystal, since a real one's defects can outnumber so few carriers. At 300 K so few carriers cross the gap that they aren't given.", "The highest power factor is sought among the dopings of 10¹⁷ to 10²¹ per cm³ that give the coefficient the carriers' own sign, and leave the Fermi level within 0.5 eV of the gap. At 300, 600 and 900 K it is still rising at one of those limits. At 300, 600 and 900 K its coefficient is under 100 μV/K in size, so the carriers' own conduction of heat would leave a poor thermoelectric.", "The remaining notes are on the crystal's structure and ground state.", "The crystal's relaxation began in space group P-1 with 7 atoms in the primitive cell, and ended within 0.03 Å of the higher symmetry of space group C2/m.", "At its size, the gap in r²SCAN+rVV10 is typically 20 to 40% too narrow, by our tests, and can be under half the real one."]}, "run_times": {"this_property": ["r²SCAN single point (7 atoms, 60 k-points): 9 s on 4 vCPUs (AMD EPYC).", "r²SCAN single point (7 atoms, 240 k-points): 9 s on 16 vCPUs (AMD EPYC).", "r²SCAN single point with band energies (7 atoms, 120 k-points, bands at 365 k-points): 13 s on 16 vCPUs (AMD EPYC).", "r²SCAN single point with band energies (7 atoms, 120 k-points, bands at 45 k-points): 15 s on 4 vCPUs (AMD EPYC).", "r²SCAN+SOC single point with band energies, 6 runs (7 atoms, 112 k-points): from 12 s (bands at 14 k-points) to 66 s (bands at 122 k-points) on 16 vCPUs, summing to 2.7 min.", "Gaussian-process model of a hybrid's correction to the bands, 3 runs: 1 to 2 s each on 4 vCPUs (Intel Xeon), summing to 4 s.", "HSE06+SOC single point with band energies, 2 runs (7 atoms, 24 k-points, light settings): 50 s (bands at 17 k-points) and 75 s (bands at 22 k-points) on 16 vCPUs (AMD EPYC).", "r²SCAN+SOC single point with band energies, 6 runs (7 atoms, 112 k-points, bands at 167 k-points): 48 to 60 s each on 16 vCPUs (Intel Xeon), summing to 5.5 min.", "BoltzTraP2, band interpolation and Boltzmann transport, 3 runs (7 atoms, 5 bands): from 14 s (1,055 irreducible k-points) to 19 s (1,487 irreducible k-points) on 4 vCPUs (AMD EPYC), summing to 50 s.", "BoltzTraP2, band interpolation and search for valleys (7 atoms, 5 bands, 491 irreducible k-points): 6 s on 4 vCPUs (AMD EPYC).", "Together these used 2.9 vCPU-hours."]}}